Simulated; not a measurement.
{"formula": "TaCoIrPt", "space_group": "Pmmm", "property": "magnetocrystalline anisotropy and orbital moments", "method": {"name": "r²SCAN with spin–orbit coupling, in the projected form, by second variation, summed by tetrahedra", "program": "dft", "known_error": "On 20 ferromagnetic metals in our tests, given their measured structures and orders, it had the measured easy direction for 16 and the anisotropy constant within a factor of two for 10, but another order can reverse its sign. r²SCAN has no unique form for spins that can tilt. On 60 random magnets with small cells, in the DFT code but with smearing, older PAW data and coarser k-meshes, the spin–orbit part in its multicollinear form, which we trust less, differed from the projected form's by a median of 21%, and had the other sign for 6. In the projected form, second variation came within 10% of self-consistent runs for 56 of the 58 of those that had both."}, "notes": ["With so heavy an element, second variation can be a third off a self-consistent result.", "The anisotropy is for 0 K, and includes the dipolar energy. We haven't tested the orbital moments against measurements.", "The remaining notes are on the crystal's structure and ground state.", "r²SCAN puts the magnetic metals Cr, Fe and Co too low in energy beside many of their compounds, so one that has been made can seem unstable, most of all where that element is among its competing phases.", "r²SCAN can give a metal moments that are too large, or that the real one lacks, and can choose the wrong order."], "structure": {"cell": {"a": 3.82, "b": 3.815, "c": 3.928}, "sites": [["Ta", "1a", 0, 0, 0], ["Co", "1d", 0.5, 0, 0.5], ["Ir", "1f", 0.5, 0.5, 0], ["Pt", "1g", 0, 0.5, 0.5]], "relaxed_in": "r²SCAN", "starting_structure": "a calculated one from the Alexandria database"}, "values": {"anisotropy_constant_MJ_per_m3": 3.09, "anisotropy_energy_meV_per_magnetic_atom": 1.1, "easy_axis": "b", "hard_axis": "a", "direction_is_clear_of_the_k_point_error": true, "orbital_moments_μB": {"spins along b": {"Ta": -0.001, "Co": 0.082}, "spins along c": {"Ta": 0.009, "Co": 0.042}}}, "ground_state": {"method": "r²SCAN", "program": "dft", "energy_above_hull_meV_per_atom": 25, "magnetic_order": "antiferromagnetic"}, "notes_on_the_results": {"notes": ["In the calculated order, spins are opposed in half of the Co–Co pairs at 3.82 Å and in none at 3.93 Å. The real crystal's pattern can be another.", "Spin–orbit coupling is added to the collinear state by second variation. In r²SCAN the spin moments within atomic spheres are Co ±1.61 μB.", "The easiest direction is b. Spins along c cost 1.11 meV per magnetic atom more, and along a, the hardest, 1.22. The barrier between the first two is K = 3.09 MJ/m³, to within about 0.13 from the k-points and how they are summed.", "In meV per magnetic atom, the energy along c less that along b is made of +1.03 from spin–orbit coupling in second variation with smearing, +0.09 from removing the smearing and −0.01 from the dipolar fields between the atoms (without a sample's shape). Half the change in each element's spin–orbit energy is Ta +0.25, Co +0.25, Ir +0.58, Pt −0.24. That splits what two elements cause together equally between them, and would add up to the first part if second order were exact.", "Orbital moments are means over a site's atoms, projected on orthogonalised (Löwdin) atomic orbitals, in second variation, and positive where parallel to the atom's spin.", "The dipolar part is summed over the spin density of the run without spin–orbit coupling. It leaves out each atom's field on itself, taking an atom to be all the points that lie nearest to it.", "In its projected form, r²SCAN sees the spin density only along the direction that is being tested, so a tilt of the spins away from that direction has no exchange field.", "The finest k-mesh has 3,920 points. The directions' energies are summed on it by tetrahedra, which have no smearing but converge more slowly with the k-mesh. The density, the spin and orbital moments and the elements' shares have a Gaussian smearing of 0.1 eV. The PAW data and the cutoff, of 627 eV, are the defaults of the DFT code."]}, "run_times": {"this_property": ["r²SCAN single point (8 atoms, 490 k-points, spin-polarised): 45 s on 4 vCPUs (Intel Xeon).", "NumPy and SciPy, dipolar sum over the spin density: 4 s on 4 vCPUs (Intel Xeon).", "r²SCAN single point with force-theorem magnetic anisotropy, continued from the converged state (8 atoms, 490 k-points, 3,920-point k-mesh for the non-self-consistent bands, spin-polarised): 6.7 min on 4 vCPUs (Intel Xeon).", "Together these used 30 vCPU-minutes."]}}